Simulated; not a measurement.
{"formula": "Ac2MnScO6", "space_group": "P4/mmm", "property": "optical response and colour of a metal", "method": {"name": "r²SCAN+U (U = 1.7 eV on Mn)", "program": "dft", "known_error": "In our tests on 21 metals, its reflectance near 633 nm missed the measured one by 4 percentage points in the median, but by 19 to 28 in copper, TiN and AuAl₂, and in an earlier test by 38 in VN."}, "notes": ["The spectrum is that of independent particles, without local fields or spin–orbit coupling. The free electrons' damping isn't calculated, but taken as 0.1 eV. The transitions between bands are smeared by 0.1 eV, and their lifetimes, which would smooth peaks and dips, are left out.", "A reflectance is a flat surface's at normal incidence, and the colour is that of its mirror reflection in daylight. They and ε are means over polarisations. The film is free-standing and has that mean ε, and the sunlight is AM1.5G. The sphere is far smaller than the wavelength, and a value for a range is a mean over photon energy. The dip is the lowest clear local minimum from 390 to 750 nm, and its place is only rough.", "These are the figures of the magnetic order that is given, and can change much with that order. The plasma energy and colour can be far off if the moments are false.", "The lowest plasmon is taken as the first energy at which ε₁ rises through zero with an ε₂ under 2, or under 5 if that zero is sharp. The strongest peak of energy loss can lie far higher.", "The remaining notes are on the crystal's structure and ground state.", "r²SCAN+U can choose the wrong magnetic order, or give one to a crystal that really has none."], "caution": "The crystal's structure or ground state is in some doubt; see the notes after the results.", "structure": {"cell": {"a": 4.064, "c": 7.962}, "sites": [["Mn", "1a", 0, 0, 0], ["Sc", "1b", 0, 0, 0.5], ["Ac", "2h", 0.5, 0.5, 0.243], ["O", "2e", 0, 0.5, 0.5], ["O", "2f", 0, 0.5, 0], ["O", "2g", 0, 0, 0.241]], "relaxed_in": "r²SCAN+U (U = 1.7 eV on Mn)", "starting_structure": "a calculated one from the Alexandria database"}, "values": {"unscreened_plasma_energy_of_free_electrons_eV": 2.05, "least_unscreened_plasma_energy_over_polarisations_eV": 0.9, "polarisation_of_plasmon_and_onset": "across c", "lowest_plasmon_eV": 1.22, "interband_onset_eV": null, "width_of_clear_window_above_plasmon_eV": 0.0, "reflectance_percent": {"450 nm": 13, "550 nm": 11, "633 nm": 9, "650 nm": 8}, "permittivity_at_633_nm": {"ε1": 3.4, "ε2": 0.31}, "dip_in_reflectance": {"wavelength_nm": 740, "reflectance_percent": 7}, "interband_ε2": {"0.5 eV": 1.8, "0.75 eV": 2.0, "1 eV": 1.6, "1.25 eV": 1.1, "1.5 eV": 0.73, "2 eV": 0.24, "3 eV": 0.26, "5 eV": 0.88}, "colour_CIELAB": {"L*": 39, "a*": -1, "b*": -7, "C*": 7}, "sunlight_absorbed_by_an_opaque_piece_percent": 83, "daylight_through_a_10_nm_film_percent": 95, "width_of_hyperbolic_range_eV": 0.38, "absorption_of_a_small_sphere_in_water_um2_per_um3": {"400 to 700 nm": 1.1, "700 to 1350 nm": 9.2}, "mean_interband_ε2_from_800_to_2500_nm": 1.4}, "ground_state": {"method": "r²SCAN+U", "program": "dft", "energy_above_hull_meV_per_atom": 49, "magnetic_order": "ferromagnetic", "kind_of_order_is_decided_in_this_method": false}, "notes_on_the_results": {"notes": ["The free electrons' plasma energy is 2.05 eV (2.4 across c and 0.9 along c). The plasmon is given for light polarised across c, where the crystal conducts best. With the transitions between bands, the lowest plasmon lies at 1.22 eV, where that polarisation's ε₁ rises through zero and ε₂, with the free electrons' part, is 1.9. By axis, the lowest plasmons are: 1.22 eV across c and 0.38 eV along c.", "Up to 8 eV, the mean ε₂ of the transitions between bands has local peaks of 1.9 at 0.7 eV and 7.0 at 6.9 eV. For light polarised across c, the ε₂ of the transitions between bands is already over 1 at 0.3 eV, the lowest energy that is looked at, so no onset is given. But it falls under 1 higher up. Counting only energies below 5 eV, it stays there longest from 1.52 eV, and that stretch ends at 5.39 eV. It is over 1 at the plasmon, so no clear window, in which it would stay under 1, opens there.", "At 633 nm, depending on the polarisation, it reflects 6% across c and 15% along c, a contrast of 9 points.", "Between 0.5 and 5 eV, a small sphere of it in water absorbs with its most prominent peak at 0.93 eV, where its cross-section for each volume is 19 μm² per μm³ and ε is −2.3 + 3.2i for the polarisation that absorbs most. The sphere's plasmon needs ε₁ near −3.5 and a small ε₂.", "From 0.43 eV to 0.81 eV the crystal is hyperbolic: ε₁ is negative for one polarisation and positive for another, and in both larger in size than ε₂. The loss matters least at 0.48 eV, where ε is −18 + 7.7i across c and 2.0 + 0.82i along c. Its lower end is set by the positive ε₁, and just beyond it ε is 1.0 + 1.1i along c. Its upper end is set by the negative ε₁, and just beyond it ε is −3.7 + 3.8i across c.", "The remaining notes are on the crystal's structure and ground state.", "The Mn ions lie on a symmetry axis and, by a rough count from the net moment, may have their d level partly filled, and no run started from a Jahn–Teller distortion that alternates from ion to ion. So r²SCAN+U could have missed a gap that needs such a distortion, or an order of the orbitals or charges.", "The crystal comes out as a metal with its U, which suits insulators: a U favours moments, and an order of charges or orbitals that would open a gap can be missed."]}, "run_times": {"this_property": ["r²SCAN+U single point with independent-particle optics (10 atoms, 648 k-points, 76 empty bands, k·p interpolation between the k-points, spin-polarised): 71 min on 16 vCPUs (Intel Xeon)."]}}